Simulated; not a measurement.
{"formula": "YSbSe3", "space_group": "P2_1/m", "property": "point defect", "of": {"defect": "Sb vacancy"}, "method": {"name": "HSE06 supercell at one k-point, with the atoms held where r²SCAN+rVV10 left them after a search in PBEsol, and corrected for its size", "program": "VASP 6.6.1, with our DFT code for the band gap and the permittivities, and pydefect 0.10.1 for the correction", "known_error": "This sort of defect wasn't checked systematically, but donors' levels deeper than 0.1 eV were 0.3 eV from measured ones on average, and anion vacancies' 0.5 eV; it binds localised holes less deeply than our study in r²SCAN, by up to 2 eV in the widest gaps."}, "notes": ["Charges from +3 to −3 were calculated, in a supercell of 50 atoms whose images lie 10.9 Å apart. There, at one mean-value k-point, away from Γ, VASP relaxed 40 defect structures with PBEsol, and then, with r²SCAN+rVV10, the best at each charge that the defect held. A relaxation stops, often at its first step in the second functional, once it is predicted to gain under 4 meV more in the first or 8 meV in the second, and that gain is counted. One that runs out of steps may have up to 50 meV left. The size correction (after Kumagai and Oba) uses a static permittivity of 8 to 28 by axis.", "At a charge of −1 or above, the vacancy's holes can bond the anions around it in many ways. So further starting structures brought those anions together, or moved one towards the empty site. The most promising new structures, if any, were also relaxed in r²SCAN+rVV10, and count where it finds them clearly lower. A still lower one isn't ruled out.", "Only the nearest neighbours are listed, so longer bonds may be left out.", "The remaining notes are on the crystal's structure and ground state.", "Without spin–orbit coupling, a narrow gap in r²SCAN+rVV10 of a compound of Sb, Te, Hg or Tl can be too wide as well as too narrow."], "caution": "Some of these results are doubtful; see the notes after them.", "structure": {"cell": {"a": 7.237, "b": 4.044, "c": 9.69, "beta": 90.37}, "sites": [["Y", "2e", 0.0745, 0.25, 0.1839], ["Sb", "2e", 0.4128, 0.25, 0.7979], ["Se", "2e", 0.1, 0.25, 0.6569], ["Se", "2e", 0.4211, 0.25, 0.3424], ["Se", "2e", 0.7718, 0.25, 0.9921]], "relaxed_in": "r²SCAN+rVV10", "starting_structure": "a calculated one from the Alexandria database"}, "values": {"host_band_gap_eV": 1.33, "stable_charges": null, "transition_levels": [{"charges": "+1/-3", "above_valence_band_eV": null, "below_conduction_band_eV": null}]}, "ground_state": {"method": "r²SCAN+rVV10", "program": "our DFT code", "energy_above_hull_meV_per_atom": 30, "magnetic_order": "none"}, "notes_on_the_results": {"notes": ["VASP then ran HSE06 on five of the defect's structures and on the perfect cell, with the atoms held. Those are the states that were stable in r²SCAN or might become so, and the hybrid hasn't tested any other charge. The valence-band top is the perfect cell's highest level, moved by r²SCAN's step from its k-point to the true top, and the gap of 1.3 eV is HSE06's by our DFT code. These values leave out spin–orbit coupling, which narrows the ground state's gap by 0.05 eV.", "As the Fermi level rises through the gap, the defect's charge seems to go from +1 to −3. (+1/−3) isn't settled: at a charge of −2, the study in r²SCAN, with self-interaction taken out, traps its hole, and the hybrid binds it less than that study does, and by under 0.6 eV if at all, on a structure from that study. Whatever that state's energy, the charges −1 and −3 cross 0.29 eV above the valence-band top and 1.04 eV below the conduction-band bottom. The charge of +1 may not be stable at all, since the state at a charge of −2 may lie lower.", "Counting from the valence-band top, the study from r²SCAN+rVV10's energies, in the same gap, has (+1/−2) unsettled at 0.25 eV; (−2/−3) at 0.43 eV. That study's energy at a charge of −2 isn't plain r²SCAN's, whose self-interaction tends to spread a carrier. The trapped hole's energy is taken from its orbital, as calculated in the same structure without that carrier. Not all of that study's levels are settled.", "At a charge of −3, its 6 nearest Se (at first 2.64 to 3.20 Å away) move by up to 0.3 Å outwards. At a charge of +1, one Se atom nearby moves 2.6 Å, into the empty site, and then has 2 Se at 2.40 Å.", "With self-interaction taken out, the study in r²SCAN traps a hole 0.43 eV from the valence-band top, at a charge of −2. Methods can differ by half an eV or more on such a carrier, even on one structure.", "These further numbers aren't settled. A state at a charge of −2 isn't counted, since a carrier is bound less than in r²SCAN with its self-interaction taken out. If it is counted, then by HSE06's own states, at +1, 0, −1, −2 and −3, the metastable (−2/−3) lies 0.23 eV above the valence-band top, and (+1/−3) lies 0.41 eV above the valence-band top."]}, "run_times": {"this_property": ["Our DFT code, r²SCAN single point, 2 runs (10 atoms): 13 s (36 k-points) and 20 s (140 k-points) on 4 vCPUs (AMD EPYC).", "Our DFT code, r²SCAN single point with band energies (10 atoms, 36 k-points, bands at 86 k-points): 12 s on 16 vCPUs (AMD EPYC).", "Our DFT code, r²SCAN single point with band energies, 2 runs (10 atoms, 36 k-points): 12 s (bands at 22 k-points) and 22 s (bands at 29 k-points) on 4 vCPUs (AMD EPYC).", "Our DFT code, HSE06 single point with band energies (10 atoms, 72 k-points, bands at 3 k-points): 4.0 min on 16 vCPUs (Intel Xeon).", "Our DFT code, r²SCAN single point with band energies (10 atoms, 72 k-points, bands at 4 k-points): 11 s on 4 vCPUs (Intel Xeon 6975P-C).", "Our DFT code, r²SCAN DFPT Γ-point phonons, permittivity and Born charges with their ground state (10 atoms, 96 k-points, further k-points of its own for the field's response): 68 s on 16 vCPUs (AMD EPYC).", "pydefect, finite-size charge corrections, 55 runs: 2 to 5 s each on 4 vCPUs (AMD EPYC), summing to 2.3 min.", "Its runs, timed or not, include those on the perfect crystal, and the semilocal search for the defect's structures."]}}